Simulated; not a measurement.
{"formula": "La2CuZn3", "space_group": "Fmmm", "property": "orbital make-up of the electronic states", "method": {"name": "r²SCAN, with Löwdin's projections of the states", "program": "our DFT code", "known_error": "In our tests on 61 crystals, our DFT code and VASP agreed within 0.05 eV on a centre and 1 point on a share nine times in ten, but another choice of orbitals often changes a share by 10 to 60% of itself, and typically moves a centre by 0.1 eV, or by 0.3 for an early metal's d and 0.7 for a metal's p."}, "notes": ["Our DFT code projects the states on free atoms' orbitals, made orthogonal by Löwdin's method, and our own script averages over energy, so counts and shares are approximate.", "A shell's centre is the mean energy of the middle 80% of its filled states, over all its element's atoms, and its marks are the means around their 10% and 90% points. Its count includes its share of the bonds, so a formally empty shell has one too.", "In our tests against measurement (in arXiv:1505.05245 and arXiv:2007.11150), r²SCAN put the d states of Zn and Cd 1.6 to 3.2 eV too high.", "Energies are from the Fermi level, and states are counted down to −12 eV, or −17 for La 5d and Zn 3d. A shell may have gaps between its marks, so its centre is a mean and needn't be a level. Weight in a distant band can pull a mark far out, and the centre too.", "Densities of states are of both spins, and are converged to about 5%, except beside narrow peaks and in dips. Those at the Fermi level are averaged over about 0.1 eV, so beside a steep edge they take in its tail.", "The rest of the states lies in shells that aren't named, such as most elements' outer s, or in no orbital, as between the atoms. Most metals' empty p shells aren't projected on, so their neighbours' counts and shares take in part of that weight.", "The d shell of La is wide enough to take in part of the neighbours' states, so its weight in the filled states and at the Fermi level can be too high.", "The f shell of La is empty in the free atom, so its count is mixed in from other states, and its weight in the filled states and at the Fermi level depends much on the projection."], "structure": {"cell": {"a": 7.393, "b": 9.1, "c": 15.768}, "sites": [["La", "8f", 0.25, 0.25, 0.25], ["La", "8g", 0.2436, 0, 0], ["Cu", "8i", 0, 0, 0.1672], ["Zn", "8i", 0, 0, 0.332], ["Zn", "16m", 0, 0.2488, 0.084]], "relaxed_in": "r²SCAN", "starting_structure": "a calculated one from the Alexandria database"}, "values": {"filled_shells": {"La 5d": {"electrons_per_atom": 2.7, "centre_eV": -1.95, "lower_mark_eV": -5.2, "upper_mark_eV": -0.2}, "La 4f": {"electrons_per_atom": 0.2, "centre_eV": -1.24, "lower_mark_eV": -4.4, "upper_mark_eV": -0.1}, "Cu 3d": {"electrons_per_atom": 9.7, "centre_eV": -3.03, "lower_mark_eV": -3.4, "upper_mark_eV": -2.7}, "Zn 3d": {"electrons_per_atom": 9.9, "centre_eV": -7.35, "lower_mark_eV": -7.6, "upper_mark_eV": -7.1}}, "states_at_the_fermi_level_per_eV_per_atom": 0.72, "mean_states_per_eV_per_atom_in_ranges_from_the_fermi_level": {"−1.5 to 0 eV": 0.58, "−0.3 to 0 eV": 0.67, "0 to 0.3 eV": 0.95, "0 to 1.5 eV": 0.7}, "shares_at_the_fermi_level_percent": {"La 5d": 56, "La 4f": 6, "Cu 3d": 2, "Zn 3d": 1, "the rest": 36}, "states_at_the_fermi_level_per_eV_per_atom_of_its_element": {"La 5d": 1.2, "La 4f": 0.14, "Cu 3d": 0.078, "Zn 3d": 0.01}}, "ground_state": {"method": "r²SCAN", "program": "our DFT code", "energy_above_hull_meV_per_atom": 31, "magnetic_order": "none"}, "notes_on_the_results": {"notes": ["Within 1.5 eV of the Fermi level the density of states, per eV and atom and averaged over about 0.1 eV, is highest (1.06) at +0.25 eV. It stays above half of that from −1.13 to +0.83 eV. Within 1.5 eV of the Fermi level it is lowest (0.21) at the lower end of that range."]}, "run_times": {"this_property": ["Our DFT code, r²SCAN single point with density of states (12 atoms, 7×7×7 k-mesh, 12×12×12 k-mesh for the density of states): 37 s on 16 vCPUs (AMD EPYC)."]}}